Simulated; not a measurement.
{"formula": "TlMo6S8", "space_group": "R-3", "property": "surface energy and work function", "of": {"face": "(1 1 -2 0)", "termination": "S, with MoS at 1.30 Å beneath it as cut"}, "method": {"name": "r²SCAN on a slab", "program": "dft", "known_error": "In our r²SCAN tests, work functions were 0.2 eV too low on average and up to 0.7 (37 faces of 16 crystals), and five elements' mean surface energies within 21% of measurement; compounds' are untested."}, "notes": ["The slab was started in the crystal's magnetic order, and no other was tried at the face.", "The surface stress is rough: in our test on one face of a metal, it went from 0.8 to 1.9 N/m with the mesh and the thickness.", "The cut isn't flat, but goes round some atoms.", "The cut breaks 6.3 Mo–S (2.59 Å) and 6.3 Tl–S (3.26 Å) bonds per nm², for the two new faces together.", "The slab is bare and stoichiometric. A learned potential (PET-OMat) chose its cut and starting positions, from which r²SCAN relaxed it. A reconstruction may have been missed, and no other thickness was tried.", "The values leave out spin–orbit coupling."], "structure": {"cell": {"a": 9.325, "c": 11.71}, "sites": [["Tl", "3a", 0, 0, 0], ["Mo", "18f", 0.0084, 0.1684, 0.4041], ["S", "6c", 0, 0, 0.2483], ["S", "18f", 0.018, 0.3719, 0.2494]], "relaxed_in": "r²SCAN", "starting_structure": "a calculated one from the Materials Project", "slab": {"atoms": 45, "thickness_A": 14.0, "surface_cell": {"a": 6.65, "b": 9.48, "gamma": 88.6}}}, "values": {"surface_energy_J_per_m2": 0.46, "work_function_eV": 5.1, "tensile_surface_stress_averaged_over_directions_N_per_m": 0.8, "outer_atoms_move_out_from_slab_middle_A": {"S": -0.05}}, "ground_state": {"method": "r²SCAN", "program": "dft", "energy_above_hull_meV_per_atom": 35, "magnetic_order": "none"}, "run_times": {"this_property": ["The learned potential PET-OMat, first guess at the structure, which DFT may not use (15 atoms): 11 s on 4 vCPUs (AMD EPYC).", "The learned potential PET-OMat, screening and relaxations of candidate slabs, 4 runs: from 98 s (at most 96 atoms, 1 face) to 5.0 min (at most 96 atoms, 15 faces) on 16 vCPUs (AMD EPYC), summing to 11 min.", "r²SCAN relaxation in a fixed cell, 5 runs (spin-polarised, cell with vacuum): from 9.0 min (45 atoms, 24 k-points, 13 steps) to 17 min (30 atoms, 36 k-points, 12 steps) on 16 vCPUs (Intel Xeon), summing to 66 min.", "r²SCAN single point, 9 runs: from 49 s (15 atoms, 810 k-points) to 7.0 min (30 atoms, 360 k-points, spin-polarised) on 16 vCPUs (Intel Xeon), summing to 34 min.", "Together these used 30 vCPU-hours.", "These runs were for 4 cuts of its faces together."]}}